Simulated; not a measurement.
{"formula": "LaPd3", "space_group": "Pm-3m", "property": "relaxed structure and ground state", "method": {"name": "BEEF-vdW", "program": "VASP 6.6.1", "in_general": "The crystal is relaxed with density functional theory in VASP, a plane-wave PAW code, using BEEF-vdW, a nonlocal van der Waals functional that was trained on molecules, solids and surfaces, with spin. DFT starts from a learned potential's guess (PET-MAD or PET-OMat) where that lies near the starting structure, and from the starting structure too where the guess goes far. A few collinear magnetic orders are tried wherever a moment survives, and the relaxation keeps the starting symmetry unless such an order lowers it. All this is at 0 K, for perfectly ordered crystals, without zero-point energy, spin–orbit coupling or a Hubbard U. VASP gives the energies, forces and stresses, and our own optimiser moves the atoms and the cell, with the stress corrected for the finite cutoff."}, "structure": {"cell": {"a": 4.273}, "sites": [["La", "1a", 0, 0, 0], ["Pd", "3c", 0, 0.5, 0.5]], "relaxed_in": "BEEF-vdW", "starting_structure": "a measured one from the Crystallography Open Database", "before_relaxation": {"space_group": "Pm-3m", "cell": {"a": 4.228}, "sites": [["La", "1a", 0, 0, 0], ["Pd", "3c", 0, 0.5, 0.5]]}}, "values": {"volume_Å3_per_atom": 19.51, "density_g_per_cm3": 9.75, "formation_energy_eV_per_atom": -0.833, "band_gap_eV": 0.0, "magnetic_order": "none"}, "measured": ["Measured at an unlisted temperature: a = 4.228 Å (Croft and Levine, Journal of Applied Physics 53, 2122, 1982; COD 1523422). The relaxed volume is 3.2% larger."], "notes_on_the_results": {"notes": ["Relaxed LaPd₃: space group Pm-3m, 4 atoms in the primitive cell, 19.51 Å³ per atom, 9.75 g/cm³", "Neighbours: La has 12 Pd at 3.02 Å [cuboctahedron]. Pd has 4 La at 3.02 Å and 8 Pd at 3.02 Å [cuboctahedron].", "Formation energy: −0.833 eV per atom, from double hcp La (space group P6_3/mmc) and fcc Pd (space group Fm-3m, ferromagnetic in BEEF-vdW, unlike the real metal).", "Magnetism: no moments. No lower state came from starting with parallel spins.", "Band gap (BEEF-vdW): none, so it is a metal. The density of states at the Fermi level, averaged over about 0.1 eV, is 0.25 per eV per atom."]}, "run_times": {"this_calculation": ["VASP, BEEF-vdW single point, 3 runs (4 atoms, light settings): from 38 s (500 k-points) to 54 s (54 k-points, spin-polarised) on 16 vCPUs, summing to 2.4 min.", "The learned potential PET-OMat, finite-difference Hessian to precondition DFT's relaxation, 2 runs (4 atoms): 8 to 9 s each on 4 vCPUs (AMD EPYC).", "VASP, BEEF-vdW relaxation, 2 runs (4 atoms, 3 steps): 98 s (256 k-points) and 2.0 min (1,458 k-points) on 16 vCPUs (AMD EPYC).", "VASP, BEEF-vdW single point with band energies (4 atoms, 9×9×9 k-mesh, bands at 68 k-points): 38 s on 16 vCPUs (Intel Xeon).", "Together these used 1.8 vCPU-hours."]}}